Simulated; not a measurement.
{"formula": "LaCuAl6", "space_group": "P4/mmm", "property": "plasma frequency and Fermi velocity", "method": {"name": "r²SCAN", "program": "The DFT code and BoltzTraP2 26.3.1", "known_error": "In our tests on 28 metals, its plasma frequencies missed the measured ones by 13% in the median and were mostly too high, most of all in the magnets Fe and FeSn, at 1.7 and 2.6 times the measured."}, "notes": ["BoltzTraP2 interpolated the bands from 15872 irreducible k-points. The sums over the Fermi surface are at 300 K, without spin–orbit coupling. The plasma frequency is Drude's, unscreened. All electrons are taken to have one mean free path λ, which isn't calculated. Correlations that make electrons heavier are left out."], "structure": {"cell": {"a": 4.337, "c": 8.164}, "sites": [["La", "1a", 0, 0, 0], ["Cu", "1b", 0, 0, 0.5], ["Al", "2h", 0.5, 0.5, 0.1539], ["Al", "4i", 0, 0.5, 0.3365]], "relaxed_in": "r²SCAN", "starting_structure": "a calculated one from the Alexandria database"}, "values": {"plasma_frequency_eV": 3.74, "rms_fermi_velocity_1e5_m_per_s": 6.42, "resistivity_times_mean_free_path_1e-16_ohm_m2": 24.8, "lowest_plasma_frequency_eV": 3.16, "highest_plasma_frequency_eV": 3.99, "resistivity_times_mean_free_path_along_best_axis_1e-16_ohm_m2": 22.5, "resistivity_times_mean_free_path_along_worst_axis_1e-16_ohm_m2": 31.0}, "ground_state": {"method": "r²SCAN", "program": "dft", "energy_above_hull_meV_per_atom": 10, "magnetic_order": "none"}, "notes_on_the_results": {"notes": ["The plasma frequency is 3.99 eV in the ab plane and 3.16 along c, with a root mean square of 3.74. On their own k-mesh, these sums have 0.25 states per eV and atom at the Fermi level.", "The resistivity times λ is 22.5 × 10⁻¹⁶ Ω m² in the ab plane and 31.0 along c, with a harmonic mean of 24.8."]}, "run_times": {"this_property": ["r²SCAN single point with band energies, 2 runs (8 atoms, 294 k-points): 11 s (bands at 60 k-points) and 16 s (bands at 140 k-points) on 4 vCPUs (AMD EPYC).", "r²SCAN single point with band energies, 20 runs (8 atoms, 294 k-points): from 8 s (bands at 320 k-points) to 29 s (bands at 1,984 k-points) on 16 vCPUs (AMD EPYC), summing to 5.9 min.", "BoltzTraP2, band interpolation and Boltzmann transport, 5 runs (8 atoms): from 4 s (5 bands, 60 irreducible k-points) to 45 s (6 bands, 2,156 irreducible k-points) on 4 vCPUs (AMD EPYC), summing to 78 s.", "BoltzTraP2, band interpolation and Boltzmann transport, 2 runs (8 atoms, 6 bands): 2.4 min (5,819 irreducible k-points) and 24 min (15,872 irreducible k-points) on 32 vCPUs.", "Together these used 16 vCPU-hours."]}}